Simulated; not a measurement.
{"formula": "ScZr2Pd", "space_group": "I4/mmm", "property": "optical response and colour of a metal", "method": {"name": "r²SCAN", "program": "dft", "known_error": "In our tests on 21 metals, its reflectance near 633 nm missed the measured one by 4 percentage points in the median, but by 19 to 28 in copper, TiN and AuAl₂, and in an earlier test by 38 in VN."}, "notes": ["The spectrum is that of independent particles, without local fields or spin–orbit coupling. The free electrons' damping isn't calculated, but taken as 0.1 eV. The transitions between bands are smeared by 0.1 eV, and their lifetimes, which would smooth peaks and dips, are left out.", "A reflectance is a flat surface's at normal incidence, and the colour is that of its mirror reflection in daylight. They and ε are means over polarisations. The film is free-standing and has that mean ε, and the sunlight is AM1.5G. The sphere is far smaller than the wavelength, and a value for a range is a mean over photon energy.", "The lowest plasmon is taken as the first energy at which ε₁ rises through zero with an ε₂ under 2, or under 5 if that zero is sharp. The strongest peak of energy loss can lie far higher. Over 8 eV ε₁ often grazes zero, so the plasmon can be many eV wide, and another zero could have counted. Its energy hasn't been tested against measurement."], "values": {"unscreened_plasma_energy_of_free_electrons_eV": 3.56, "least_unscreened_plasma_energy_over_polarisations_eV": 2.79, "polarisation_of_plasmon_and_onset": "across c", "lowest_plasmon_eV": 14.29, "interband_onset_eV": null, "reflectance_percent": {"450 nm": 53, "550 nm": 58, "633 nm": 63, "650 nm": 64}, "permittivity_at_633_nm": {"ε1": -8.7, "ε2": 19}, "interband_ε2": {"0.5 eV": 71, "0.75 eV": 53, "1 eV": 38, "1.25 eV": 34, "1.5 eV": 34, "2 eV": 18, "3 eV": 11, "5 eV": 9.2}, "plasmonic_quality_−ε1/ε2_at_633_nm": 0.45, "colour_CIELAB": {"L*": 81, "a*": 1, "b*": 5, "C*": 6}, "sunlight_absorbed_by_an_opaque_piece_percent": 37, "daylight_through_a_10_nm_film_percent": 25, "width_of_hyperbolic_range_eV": 0.0, "absorption_of_a_small_sphere_in_water_um2_per_um3": {"400 to 700 nm": 18, "700 to 1350 nm": 4.2}, "mean_interband_ε2_from_800_to_2500_nm": 44}, "structure": {"cell": {"a": 4.712, "c": 14.869}, "sites": [["Sc", "4e", 0, 0, 0.1438], ["Zr", "4c", 0, 0.5, 0], ["Zr", "4e", 0, 0, 0.3644], ["Pd", "4d", 0, 0.5, 0.25]], "relaxed_in": "r²SCAN", "starting_structure": "a calculated one from the Alexandria database"}, "ground_state": {"method": "r²SCAN", "program": "dft", "energy_above_hull_meV_per_atom": 72, "magnetic_order": "none"}, "notes_on_the_results": {"notes": ["The free electrons' plasma energy is 3.56 eV (3.9 across c and 2.8 along c). The plasmon is given for light polarised across c, where the crystal conducts best. That polarisation's ε₁ first rises through zero at 4.21 eV, but with an ε₂ of 8.0 that is too damped to count as a plasmon. The lowest zero that is sharp, or has little loss, is the plasmon at 14.29 eV.", "Up to 8 eV, the mean ε₂ of the transitions between bands has a local peak of 12 at 4.7 eV. For light polarised across c, the ε₂ of the transitions between bands is already over 1 at 0.3 eV, the lowest energy that is looked at, so no onset is given. A clear window, in which it stays under 1 just above the plasmon, is looked for only where the plasmon lies under 5 eV.", "At 633 nm, depending on the polarisation, it reflects 66% across c and 58% along c, a contrast of 8 points.", "The absorption of a small sphere of it in water has no strong, clear peak between 0.5 and 5 eV, but rises to 57 μm² per μm³ by 5 eV. The sphere's plasmon needs ε₁ near −3.5 and a small ε₂.", "From 0.96 eV to 1.41 eV, ε₁ is negative for one polarisation and positive for another, and that is the widest of several such stretches. But to count as hyperbolic it has to be larger in size than ε₂ in both, and no such range is 0.05 eV wide. Within that stretch it comes nearest at 1.20 eV, where ε is −6.4 + 34i across c and 6.0 + 33i along c."]}, "run_times": {"this_property": ["r²SCAN single point with independent-particle optics (8 atoms, 400 k-points, 200-point k-mesh for the optics, 143 bands, k·p interpolation between the k-points): 70 s on 4 vCPUs (AMD EPYC)."]}}